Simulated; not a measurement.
{"step": "Co(CH2CHCH2)(CO)3* + O* → Co(CO)3* + CH2CHCH2O*", "face": "Co(0001)", "about": "Part of a network of reactions for the thermal atomic layer deposition of Co on itself. The slab was cut from the crystal at rev-vdW-DF2's lattice (a = 2.478, c = 4.003 Å), and is 6.0 Å thick, with its lowest 50% of atoms held. It's a magnet in rev-vdW-DF2, with up to 1.7 μB on an atom, and the learned potentials that proposed its structures take no spin. In rev-vdW-DF2's tests of this slab with Cl, CO and an adatom, a finer k-mesh than the energies' moved an energy of adsorption by up to 0.02 eV (1.2%), a wider cell (where the site was the same) by 0.01 eV (0.7%), and more held layers by 0.02 eV (0.9%), where the percentages are of those energies' mean size. r²SCAN+rVV10 makes the clean slab a stronger magnet than rev-vdW-DF2 does (1.80 μB an atom against 1.67), and can stand apart on it: counted from CH₄ and H₂, it puts a C atom 0.67 eV higher, against at most 0.13 on the pure metals without spin.", "method": "Plane-wave PAW DFT in our DFT code. rev-vdW-DF2 made the structures and vibrations, from starts that learned potentials proposed, and r²SCAN+rVV10, optB88-vdW and RPBE are single points on those structures. optB88-vdW is close kin to rev-vdW-DF2, so their agreement shows little, and RPBE has no dispersion, so it binds large fragments too weakly. A star marks what is adsorbed. Each fragment is alone in its cell on a clean face, where a film that grows is crowded and rough. Energies are electronic, with no zero-point energy unless they say so. The slab is Co100, with its lowest 50 atoms held, in a cell of 1.33 nm² by 25 Å, with a dipole correction. Its k-mesh is 2×2 shifted for structures and 2×2 shifted for energies, which are extrapolated from a Gaussian smearing of 0.2 eV. Each energy had a search for lower electronic states. rev-vdW-DF2's also tested for a magnet, and the other methods have spin only where it found one. Wavenumbers are with the slab held still, so by the reduced mass the stretch of a bond to one of its atoms is too low, by up to about half where that atom is much the lighter. Reactants and products are each at their lowest found, and apart, from runs that aren't among those timed here. For a metal complex that any cycle doses, a whole silane, H2, O2, O3 and N2O, that is only among the forms in which it lands from the gas. Atoms count as bonded within 1.22 times the sum of their covalent radii plus 0.1 Å, and hollows of different stacking aren't told apart.", "search": "The learned potential PET-MAD began 64 scans, and refined the lowest. Another learned potential climbed from 32 copies of the lowest tops. DFT tried 3 of the lowest paths, and a lower one may exist. Moves between sites and conformers are taken to be faster than the step. One calculator jumped between all these structures, which is the likely cause of any warning on its trajectory's energy.", "known_errors": ["Against 15 barriers of small molecules on Ru, Rh, Ir and NiAl, derived from measurements (three are those of functionals that match molecular beams, one of them RPBE), the mean absolute error was 0.41 eV (46% of the mean size) in rev-vdW-DF2, 0.50 (55%) in r²SCAN+rVV10, 0.35 (39%) in optB88-vdW and 0.16 (18%) in RPBE. On average rev-vdW-DF2 put the 7 from the gas 0.56 eV (77%) too low, the 5 splittings on the surface 0.29 eV (31%) too low and the 3 recombinations 0.28 eV (22%) too high. In rev-vdW-DF2, 29 differences between them of over 0.2 eV (0.87 on average) were 58% off, and 86% had the right sign. So rev-vdW-DF2 missed our pass mark (0.2 eV and 25%, with differences under 50% off and 85% right in sign). RPBE met it. Trends between faces are barely tested. No measured case had a halogen, a precursor or a large ligand, or was on Mo or a silicide.", "In all 26 whole reactions that were checked against tabulated enthalpies (of metal halides, carbonyls and RuO₄), all four methods put the way from the gaseous precursor to the film too far uphill, by a mean 1.6 to 1.9 eV a molecule (47% to 57% of the mean size). Their spread doesn't show this error, and how it's shared among the steps is unknown.", "A random 162 steps were searched again on PET-MAD alone, about three times as hard and from another seed. In rev-vdW-DF2 its top was over 0.1 eV lower (about 14% of a typical barrier) in 24, and that much higher in 11. Only 10 of the lower ones were converged saddles that lead to the products, and those were at most 0.5 eV lower.", "As a test of the program alone, VASP made r²SCAN+rVV10 single points on the same structures for 1099 steps of smaller fragments without spin. Its barriers differed from our DFT code's by a mean 0.004 eV (0.6% of their mean size), and by at most 0.03."], "outcome": "On the lowest proposed path DFT couldn't converge this step's saddle, so the barrier is only an estimate, which may be too high or too low. The top is no stationary point: DFT relaxed it with its reacting coordinates held where PET-MAD's path was highest, and with springs on any other bond within the adsorbate that was about to part. ", "reaction_energy_eV": {"rev-vdW-DF2": 0.25, "r²SCAN+rVV10": -0.04, "optB88-vdW": 0.29, "RPBE": 0.27, "range": "0.33 eV, 155% of their mean size (0.33 eV without RPBE)", "signs": "differ"}, "in_rev-vdW-DF2": {"apart": {"Co(CH2CHCH2)(CO)3*": "Co to 3 Co; C to 1 Co; C to 3 Co (×3); O to 1 Co", "O*": "O to 3 Co", "Co(CO)3*": "Co to 3 Co; C to 3 Co (×2); C to 1 Co", "CH2CHCH2O*": "C to 3 Co; C to 1 Co; O to 3 Co"}, "at_the_top": {"bonds_to_the_slab_Å": {"Co1–Co(s)": [2.29, 2.35, 2.67, 2.71], "C2–Co(s)": [2.04], "C5–Co(s)": [2.09], "C7–Co(s)": [2.02], "C12–Co(s)": [1.95, 2.15, 2.27], "O13–Co(s)": [2.15], "C14–Co(s)": [2.01, 2.15, 2.22], "O15–Co(s)": [2.13], "O16–Co(s)": [1.82, 1.88, 1.88]}, "own_bonds_Å": {"C2–C5": 1.44, "C5–C7": 1.49, "Co1–C10": 1.75, "C10–O11": 1.15, "Co1–C12": 1.88, "C12–O13": 1.23, "Co1–C14": 1.86, "C14–O15": 1.23}, "bader_charge_e": -2.11, "bader_charges_e": {"Co1": 0.43, "C2": -0.17, "C5": -0.17, "C7": -0.05, "C10": 0.92, "O11": -1.11, "C12": 0.41, "O13": -1.08, "C14": 0.41, "O15": -1.08, "O16": -0.87}, "work_function_eV": {"clean": 5.22, "with_it": 5.18}, "d_band_centre_of_the_bonded_atoms_when_clean_eV": -1.39, "moment_of_the_cell_μB": {"clean": 165.6, "with_it": 163.1}, "largest_move_of_a_slab_atom_Å": 0.2, "wavenumbers_cm-1": "114i 32 51 64 79 102 117 143 156 184 211 213 268 288 302 315 343 347 369 382 397 404 423 435 469 510 528 576 696 717 837 865 909 998 1121 1139 1212 1334 1375 1410 1513 1539 1993 2886 2957 3002 3038 3084", "structure_Å": "Co1 0.00 0.00 1.82; C2 -2.58 -3.67 2.02; H3 -1.85 -2.94 2.40; H4 -2.36 -4.70 2.34; C5 -3.96 -3.29 1.93; H6 -4.68 -4.10 2.11; C7 -4.51 -1.91 2.06; H8 -5.50 -1.96 2.51; H9 -3.85 -1.21 2.57; C10 0.25 1.01 3.23; O11 0.42 1.74 4.12; C12 1.72 -0.72 1.56; O13 2.74 -1.07 2.14; C14 -1.82 0.29 1.59; O15 -2.79 0.81 2.14; O16 -5.56 -0.46 1.21; Co(s) -1.74 -1.07 0.11; Co(s) 0.72 -1.26 -0.02; Co(s) -0.62 1.14 -0.07; Co(s) 1.82 1.00 0.08; Co(s) -3.03 -3.33 0.05; Co(s) -4.29 -1.23 0.16; Co(s) 3.17 -1.16 0.04; Co(s) -3.09 1.07 0.04; Co(s) -6.83 -1.17 0.02; Co(s) -5.57 1.02 0.06"}}, "notes": ["Whatever has over nine atoms other than H is in a wider cell than the rest. Each energy is taken against its own cell's clean slab."], "doubts": ["Some of these results are doubtful; see the notes after them."], "notes_on_the_results": {"doubts": ["Co(CH2CHCH2)(CO)3* has a ligand that touches its Co only by another atom than the usual C, which is 2.51 Å away.", "Co(CH2CHCH2)(CO)3* changes the cell's moment by -3.0 μB in rev-vdW-DF2, but by +0.1 in r²SCAN+rVV10, so their magnetic states may differ.", "Co(CO)3* has a ligand that touches its Co only by another atom than the usual C, which is 2.59 Å away.", "Co(CO)3* has a ligand that touches its Co only by another atom than the usual C, which is 2.38 Å away.", "The top changes the cell's moment by -2.5 μB in rev-vdW-DF2, but by +1.0 in r²SCAN+rVV10, so their magnetic states may differ."]}, "run_times": ["a search for a fragment's poses with the learned potential PET-MAD (115 atoms): 2,451 s on 16 vCPUs (AMD EPYC).", "a search for a step's saddles with the learned potential PET-MAD (116 atoms): 7,655 s on 16 vCPUs (Intel Xeon).", "rev-vdW-DF2 search for a saddle and its ends in our DFT code, with the learned potential PET-MAD choosing the steps (116 atoms): 37,298 s on 16 vCPUs (Intel Xeon).", "rev-vdW-DF2 relaxation of a slab in our DFT code (100 atoms): 225 s on 16 vCPUs (AMD EPYC).", "rev-vdW-DF2 single point on a slab in our DFT code, with a search for lower electronic states, 3 runs (100 to 116 atoms): 552 to 1,701 s each on 16 vCPUs (Intel Xeon).", "r²SCAN+rVV10 single point on a slab in our DFT code, with a search for lower electronic states, 2 runs (100 to 116 atoms): 836 to 1,833 s each on 16 vCPUs (Intel Xeon).", "optB88-vdW single point on a slab in our DFT code, with a search for lower electronic states, 2 runs (100 to 116 atoms): 289 to 509 s each on 16 vCPUs (AMD EPYC).", "RPBE single point on a slab in our DFT code, with a search for lower electronic states, 2 runs (100 to 116 atoms): 297 to 372 s each on 16 vCPUs (AMD EPYC).", "searches for saddles and their ends with a learned potential, and not DFT (116 atoms): 23 s on one shared H100.", "rev-vdW-DF2 force constants of an adsorbate by finite differences in our DFT code, 3 runs (116 atoms): 1,745 to 3,303 s each on 16 vCPUs (AMD EPYC, Intel Xeon)."]}